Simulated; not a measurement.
{"formula": "La2AgSe", "space_group": "Cmcm", "property": "electric field gradients and quadrupole couplings", "method": {"name": "r²SCAN+rVV10", "program": "dft", "known_error": "In our tests on 74 crystals, 83 quadrupole couplings of various elements lay typically 10% from the measured ones, and within 25% four times in five, though small ones can be far off."}, "notes": ["The gradients are for atoms at rest. Vzz is the tensor's principal value of largest size. A coupling is the size of eQVzz/h, for the isotope's tabulated quadrupole moment Q (Stone, IAEA, INDC(NDS)-0833, 2021). A site's number counts its element's sites in the structure's order."], "caution": "Some of these results are doubtful; see the notes after them.", "values": {"sites": {"La1": {"Vzz_1e21_V_per_m2": -4.48, "asymmetry": 0.52, "Vzz_axis": "along b (towards a neighbouring Se)", "isotope": "139La", "quadrupole_coupling_size_MHz": 22.3, "highest_NQR_line_MHz": 4.65}, "La2": {"Vzz_1e21_V_per_m2": -1.7, "asymmetry": 0.53, "Vzz_axis": "along b (towards a neighbouring Se)", "isotope": "139La", "quadrupole_coupling_size_MHz": 8.49, "highest_NQR_line_MHz": 1.77}, "Ag": {"Vzz_1e21_V_per_m2": -13.4, "asymmetry": 0.45}, "Se": {"Vzz_1e21_V_per_m2": 0.93, "asymmetry": 0.92}}}, "structure": {"cell": {"a": 4.21, "b": 24.853, "c": 4.386}, "sites": [["La", "4c", 0, 0.0704, 0.25], ["La", "4c", 0, 0.3129, 0.25], ["Ag", "4c", 0, 0.4607, 0.25], ["Se", "4c", 0, 0.1917, 0.25]], "relaxed_in": "r²SCAN+rVV10", "starting_structure": "a calculated one from the Alexandria database"}, "ground_state": {"method": "r²SCAN+rVV10", "program": "dft", "energy_above_hull_meV_per_atom": 34, "magnetic_order": "none"}, "notes_on_the_results": {"notes": ["At Ag and Se, a coarser mesh of k-points may change the gradient by up to a quarter, or by 0.04 × 10²¹ V/m² where it is small.", "Where the asymmetry is near 1, Vzz's sign and axis say little."]}, "run_times": {"this_property": ["r²SCAN+rVV10 single point with electric field gradients, 2 runs (8 atoms): 17 s (810 k-points) and 28 s (1,760 k-points) on 16 vCPUs (AMD EPYC)."]}}